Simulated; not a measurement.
{"formula": "PbMgNpO6", "space_group": "P-31c", "property": "Mössbauer parameters", "of": {"nucleus": "237Np"}, "method": {"name": "r²SCAN", "program": "dft", "known_error": "In our tests its isomer shifts missed 6 measured ones by 6 mm/s on average, of a range of 92."}, "notes": ["The parameters are for atoms at rest. They are calculated with harder PAW data than usual. Velocities are for the γ ray of 59.54 keV. The coupling is eQVzz, for the ground level's tabulated quadrupole moment Q of +3886 mb (Stone, IAEA, INDC(NDS)-0833, 2021).", "The isomer shift is against NpAl₂, from the density at the nucleus by a straight line that is fitted to the measured shifts of 6 sites. So few sites, of which only one is in a metal, make the known error itself unsure. The one of Np(VI) was missed by 16 mm/s when it was left out of the fit. We haven't compared this nucleus's calculated couplings with measured ones.", "Spin–orbit coupling is left out, which can move the gradients at and beside Pb and Np. In our tests it moved some heavy elements' by next to nothing, and Bi's in Bi₂Se₃ by over half.", "The gradients are those of the magnetic state, whose order, uneven filling of the orbitals or slight distortion can give a site a gradient or an asymmetry that the structure's symmetry forbids.", "The line was fitted to shifts from −57 to +35 mm/s, so one outside that range may be further off.", "The remaining notes are on the crystal's structure and ground state.", "A partly filled 5f shell has several states in r²SCAN, and a calculation can end in one that is up to 0.1 eV per atom above the lowest, with another gap and another ranking of the magnetic orders.", "The ground state's moments on neptunium are the spins alone, without the orbital moments that spin–orbit coupling brings. The real moments on neptunium, and their order, may be quite different, or they may vanish.", "r²SCAN puts the filled 5f levels of neptunium too high and the empty ones too low, so the real gap may be much wider than r²SCAN's, as it was by 1.5 to 2 eV in our tests of three dioxides.", "r²SCAN can choose the wrong magnetic order, or give one to a crystal that really has none."], "caution": "The crystal's structure or ground state is in some doubt; see the notes after the results.", "structure": {"cell": {"a": 5.343, "c": 9.314}, "sites": [["Pb", "2b", 0, 0, 0], ["Mg", "2c", "1/3", "2/3", 0.25], ["Np", "2d", "2/3", "1/3", 0.25], ["O", "12i", 0.0043, 0.3435, 0.6324]], "relaxed_in": "r²SCAN", "starting_structure": "a calculated one from the Alexandria database"}, "values": {"sites": {"Np": {"isomer_shift_mm_per_s": -62, "quadrupole_coupling_mm_per_s": null}}}, "ground_state": {"method": "r²SCAN", "program": "dft", "energy_above_hull_meV_per_atom": 66, "magnetic_order": "antiferromagnetic", "kind_of_order_is_decided_in_this_method": false}, "notes_on_the_results": {"notes": ["At Np the calculation gives a quadrupole coupling eQVzz of +16.78 mm/s, from Vzz = +8.58 along c and η = 0, with Vzz in 10²¹ V/m².", "No quadrupole coupling is given as a value, since the f shell may be partly filled, and this calculation can't be relied on for which of its orbitals are filled.", "No hyperfine field is given, since at Np it usually comes mostly from the 5f electrons' orbital moment, which needs spin–orbit coupling.", "The remaining notes are on the crystal's structure and ground state.", "The magnetic order is undecided, since the lowest states are too close to rank with confidence."]}, "run_times": {"this_property": ["r²SCAN single point with electric field gradients (18 atoms, 196 k-points, spin-polarised, 800 eV cutoff): 86 s on 16 vCPUs (Intel Xeon)."]}}